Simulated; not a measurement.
{"formula": "AgBiFe2O6(O2)", "space_group": "P1", "property": "magnetic ground state among collinear orders", "method": {"name": "r²SCAN+U (U = 2.5 eV on Fe)", "program": "our DFT code", "known_error": "On oxides and halides with a U in our tests, it told rightly whether a magnet has a net moment or is an antiferromagnet in 158 of 184, missed measured ordered moments by 0.3 μB on average, and gave an order to 10 of 11 that really have none. Its competing phases and elements may have used one too. Put on one zero, their energies agreed within 0.13 meV per atom in nine of ten, but about one magnetic run in fifty ended in another state."}, "notes": ["The moments are spins alone, and a site's is that within a sphere whose radius is about 0.4 of its atom's shortest bond.", "A label such as Fe1 counts that element's sites, in the structure's order.", "The values with spin–orbit coupling rest on a further run, with no atom moved and the spins started along c. All the others leave it out.", "In our tests on oxides, the gap in r²SCAN with a U missed measured ones by 0.5 eV on average, and was about as often too wide as too narrow."], "caution": "Some of these results are doubtful; see the notes after them.", "structure": {"cell": {"a": 5.176, "b": 5.337, "c": 6.199, "alpha": 68.15, "beta": 79.24, "gamma": 85.45}, "sites": [["Ag", "1a", 0, 0, 0], ["Bi", "1a", 0.7202, 0.2356, 0.4101], ["Fe", "1a", 0.1661, 0.7362, 0.5416], ["Fe", "1a", 0.6193, 0.585, 0.7795], ["O", "1a", 0.0857, 0.0571, 0.2833], ["O", "1a", 0.3254, 0.7204, 0.0362], ["O", "1a", 0.3332, 0.4316, 0.7141], ["O", "1a", 0.4097, 0.6599, 0.2328], ["O", "1a", 0.4415, 0.907, 0.5714], ["O", "1a", 0.7088, 0.2727, 0.0322], ["O", "1a", 0.8848, 0.8774, 0.7515], ["O", "1a", 0.8933, 0.5498, 0.5281]], "relaxed_in": "r²SCAN+U (U = 2.5 eV on Fe)", "starting_structure": "a calculated one from the Alexandria database"}, "values": {"magnetic_order": "antiferromagnetic", "kind_of_order_is_decided_in_this_method": true, "net_moment_μB_per_formula_unit": 0.0, "site_moments_μB": {"Fe1": [3.26, -3.26], "Fe2": [3.79, -3.79], "O2": [0.27, -0.27], "O3": [0.1, -0.1], "O4": [0.33, -0.33], "O5": [0.04, -0.04], "O6": [0.05, -0.05], "O7": [0.06, -0.06], "O8": [0.07, -0.07]}, "with_spin_orbit": {"sizes_of_spin_moments_μB": {"Fe": {"from": 3.26, "to": 3.78}, "O": {"from": 0.01, "to": 0.33}}}, "without_it_on_the_same_k_points": {"sizes_of_spin_moments_μB": {"Fe": {"from": 3.26, "to": 3.79}, "O": {"from": 0.01, "to": 0.33}}}, "list_of_orders": [{"order": "the ground state's order (spins opposed in all of the Fe1–Fe2 pairs at 2.91 Å, all at 2.95 Å, none at 5.23 Å and all of the Fe1–Fe1 pairs at 5.35 Å)", "energy_meV_per_magnetic_atom": -41}, {"order": "spins opposed in all of the Fe1–Fe2 pairs at 2.91 Å, all at 2.95 Å, none at 5.23 Å and none of the Fe1–Fe1 pairs at 5.35 Å", "energy_meV_per_magnetic_atom": -36}, {"order": "spins opposed in all of the Fe1–Fe2 pairs at 2.91 Å, all at 2.95 Å, all at 5.23 Å and all of the Fe1–Fe1 pairs at 5.35 Å", "energy_meV_per_magnetic_atom": -36}, {"order": "parallel spins", "energy_meV_per_magnetic_atom": 0}]}, "ground_state": {"method": "r²SCAN+U", "program": "our DFT code", "energy_above_hull_meV_per_atom": 156}, "repeats": [{"of": "relaxation and ground state", "report": ["VASP relaxed AgBiFe₂O₆(O₂) again in r²SCAN+U, from our DFT code's structure and magnetic order, with VASP's own PAW files. Our DFT code's values are in brackets.", "It has space group P1, with a = 5.165 Å (5.176 Å), b = 5.340 Å (5.337 Å), c = 6.194 Å (6.199 Å), α = 68.20° (68.15°), β = 79.22° (79.24°), γ = 85.42° (85.45°), and no atom shifted by more than 0.012 Å within the cell.", "Formation energy: −0.897 eV per atom (−0.891).", "Volume: 12.98 Å³ per atom (13.01).", "Gap: 0.27 eV (0.27).", "Largest site moment: 3.82 μB (3.79).", "VASP's U acts within its atomic spheres, on other orbitals than our DFT code's, so the codes differ more than they would without a U. VASP's fitted energies for Fe and O were matched to our DFT code's results, so the formation energies agree partly by construction.", "In the repeat of the ground state's state, each element's largest moment in μB is Fe 3.82 (3.79) and O 0.33 (0.33).", "The repeat ended in the magnetic order that it was started in.", "VASP can't search for the lowest filling of the d orbitals, so it was started from the one that our DFT code found, and kept that. Started from free atoms instead, it finds the same filling."], "run_times": {"this_calculation": ["The learned potential PET-OMat, finite-difference Hessian to precondition DFT's relaxation (24 atoms): 18 s on 4 vCPUs (AMD EPYC).", "VASP, r²SCAN+U relaxation (24 atoms, 144 k-points, spin-polarised, 4 steps): 83 min on 32 vCPUs (Intel Xeon).", "VASP, r²SCAN+U single point (24 atoms, 144 k-points, spin-polarised): 36 min on 32 vCPUs (AMD EPYC).", "VASP, r²SCAN+U single point with band energies (24 atoms, 144 k-points, bands at 264 k-points, spin-polarised): 2.2 h on 32 vCPUs (AMD EPYC).", "Together these used 135 vCPU-hours."]}}], "notes_on_the_results": {"notes": ["By their coarse meshes of k-points, the list's energies can be several meV off.", "Spins are opposed in all of the Fe1–Fe2 pairs at 2.90 Å and in all at 2.96 Å. The spins form (0 1 −1) layers 1.2 to 2.0 Å apart, two up and two down.", "This is the lowest state found from 17 collinear starts. The list's distances and energies, per Fe, are from rougher runs with fewer k-points, on the structure relaxed from parallel spins. With the two compared states relaxed and with the full k-points, this state lies 49 meV per Fe below parallel spins. The list leaves out further states, from −34 up.", "The electrons with a U may settle in several states, and this is the lowest that a search found in this cell."]}}